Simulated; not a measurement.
{"material": "amorphous In₄₀Zn₂₉Ga₁₆Mg₁₅ oxide", "family": "amorphous oxide semiconductors", "design": {"base": "In", "second": "Mg", "second_percent": 15, "third": "Zn", "third_percent": 29, "fourth": "Ga", "fourth_percent": 16}, "nominal_atomic_percent": {"Ga": 7.02, "In": 17.54, "Mg": 6.58, "O": 56.14, "Zn": 12.72}, "method": "One cell of this glass, which learned potentials quenched from the melt and DFT then relaxed. One cell's values scatter about the glass's. Springs kept the hot anions from pairing. So fast a quench leaves more disorder than a real glass has, and the composition may really crystallise or unmix. VASP then calculated the cells in r²SCAN+rVV10 at one k-point, without spin. A cell counts as relaxed if no force is over 0.15 eV/Å. A learned potential proposes how the ions follow a strain or a field, and directions in which it slides are pinned. That can leave one cell's modulus a fifth too high. The moduli are Voigt's averages, an upper bound. Neighbours are counted within 1.32 times the cation's usual distance to its three nearest anions, and their means are over the cations. The mean bond length averages each kind of bond's median. The formation energy is from the elements' crystals and molecules, whose runs had their own cutoff and k-meshes, with no correction. The electrons' responses are plain r²SCAN's. ε∞ is from our DFT code, by perturbation theory on a 3×3×3 mesh, with the cells as VASP had relaxed them. The ions' part of κ is VASP's, with Born charges from a finite field at one k-point. The spectrum is VASP's, of independent electrons on a 3×3×3 mesh, with the empty bands raised by HSE06's shift. Tauc's line is fitted where α is 30,000 to 200,000 per cm, and no gap is given where it ends well below the cells' lowest transitions. The index is at 633 nm, from our DFT code's ε∞, with that spectrum's dispersion.", "check_against_measurements": {"summary": "Against measurements on dense films and bulk glasses of oxides and oxynitrides, this method's mean error, and its root-mean-square error in a change, were: density 1% low and 5% (45 cases); Young's modulus 18% low and 21% (29 cases); index 1% high and 3% (34 cases); dielectric constant κ 3% low and 37% (76 cases); Tauc gap 13% low and 23% (31 cases, and 1 with no value). Over amorphous materials of all sorts, they were 1% high and 2% for 50 bond lengths, and 1% high and 13% for 53 coordination numbers. No formation energy or thermal conductivity was compared. Those cases had ε∞ from VASP's finite field at one k-point, so the index and κ with our DFT code's ε∞ haven't been compared with measurements.", "properties": {"density": {"bar": "met", "least_change_taken_as_resolved": "12%"}, "Young's modulus": {"bar": "missed, with an error in a change of 21% (23% among films), against a bar of 11% and 64% for predicting no change", "least_change_taken_as_resolved": "26%"}, "refractive index": {"bar": "missed, with an error in a change of 4.1% among films, against a bar of 3.5% and 19% for predicting no change", "least_change_taken_as_resolved": "7%"}, "dielectric constant κ": {"bar": "missed, with an error in a change of 37% (45% among films), against a bar of 15% and 90% for predicting no change", "least_change_taken_as_resolved": "57%"}, "mean bond length": {"bar": "missed, with an error in a change of 2.7% among films, against a bar of 2% and 22% for predicting no change", "least_change_taken_as_resolved": "4%"}, "mean coordination number": {"bar": "missed, with an error in a change of 13% (15% among films), against a bar of 10% and 69% for predicting no change", "least_change_taken_as_resolved": "17%"}}}, "atoms_in_the_cell": {"Ga": 7, "In": 17, "Mg": 6, "O": 54, "Zn": 12}, "density_g_per_cm3": 5.859, "youngs_modulus_gpa": 99.568, "mean_coordination": 4.857, "mean_bond_length_angstrom": 2.059, "formation_energy_ev_per_atom": -1.89, "static_dielectric_constant": 15.644, "refractive_index": 2.089, "bulk_modulus_gpa": 102.829, "shear_modulus_gpa": 37.19, "electronic_dielectric_constant": 4.132, "hse06_gap_between_levels_at_gamma_ev": 2.321, "failures": [], "structure_from_the_learned_potential": {"cubic_cell_side_angstrom": 10.696, "positions_angstrom": {"Ga": [[8.716, 7.029, 2.136], [5.438, 8.116, 9.945], [7.104, 0.148, 9.232], [6.945, 3.341, 10.29], [3.103, 2.09, 6.167], [4.049, 5.178, 10.572], [8.074, 5.835, 5.403]], "In": [[0.406, 9.121, 2.16], [1.004, 6.791, 4.492], [3.255, 9.906, 4.152], [7.884, 3.323, 6.972], [0.539, 3.469, 8.838], [4.199, 2.468, 8.93], [4.934, 4.883, 4.696], [7.902, 10.01, 2.099], [2.648, 8.456, 0.073], [8.222, 3.954, 2.621], [0.078, 6.612, 7.71], [4.825, 0.164, 1.04], [6.373, 8.148, 4.156], [10.324, 9.122, 9.739], [1.899, 1.355, 0.704], [10.591, 1.251, 3.85], [0.136, 3.91, 5.411]], "Mg": [[7.564, 8.179, 7.67], [8.499, 5.974, 9.737], [5.792, 5.569, 7.822], [3.105, 4.852, 7.17], [9.482, 1.467, 0.449], [2.747, 2.307, 3.509]], "O": [[6.508, 7.082, 8.915], [1.226, 10.019, 0.438], [3.694, 1.722, 1.854], [9.675, 0.376, 2.091], [6.293, 1.832, 9.346], [2.313, 3.017, 7.913], [6.319, 0.617, 2.416], [7.43, 4.399, 8.851], [1.671, 7.291, 1.578], [3.773, 9.291, 1.988], [6.293, 9.741, 10.541], [9.441, 8.534, 0.897], [10.006, 0.174, 5.84], [9.368, 5.105, 6.453], [1.358, 5.446, 6.469], [2.702, 9.555, 6.375], [6.252, 3.489, 3.435], [8.185, 5.791, 3.611], [4.305, 4.632, 8.811], [1.176, 7.567, 9.426], [6.683, 4.837, 6.129], [5.373, 3.955, 0.399], [8.122, 2.78, 0.858], [1.239, 10.301, 3.69], [4.128, 3.589, 6.085], [10.447, 5.257, 9.389], [3.478, 0.856, 10.058], [7.662, 7.573, 5.818], [1.096, 2.392, 2.369], [4.383, 6.942, 0.361], [10.042, 7.764, 3.386], [0.353, 2.039, 10.226], [7.005, 10.059, 7.566], [9.833, 2.65, 7.418], [9.295, 2.891, 4.226], [1.51, 2.285, 5.173], [4.381, 6.272, 6.564], [2.765, 7.772, 4.255], [0.563, 5.009, 3.642], [2.323, 4.67, 0.357], [5.18, 6.571, 3.553], [6.823, 1.688, 5.953], [0.79, 10.24, 8.287], [3.447, 4.171, 3.22], [7.887, 9.807, 4.282], [9.164, 7.655, 8.643], [8.925, 0.256, 9.575], [8.656, 5.599, 0.999], [0.032, 7.924, 6.033], [7.175, 8.093, 2.235], [4.044, 1.015, 7.391], [3.993, 1.188, 4.612], [3.932, 8.899, 9.208], [5.063, 9.311, 5.236]], "Zn": [[3.712, 7.929, 6.142], [5.963, 1.653, 4.083], [10.159, 0.846, 7.914], [8.108, 0.311, 5.798], [1.717, 4.372, 2.243], [5.462, 0.093, 6.461], [9.261, 8.654, 4.981], [0.827, 9.703, 6.317], [2.872, 10.299, 8.284], [0.94, 6.106, 0.084], [3.701, 7.279, 2.525], [4.832, 3.337, 2.11]]}}, "structure_relaxed_by_dft": {"cubic_cell_side_angstrom": 10.627, "positions_angstrom": {"Ga": [[8.665, 6.926, 2.11], [5.449, 8.051, 9.902], [7.121, 0.143, 9.204], [6.924, 3.335, 10.282], [3.091, 2.035, 6.116], [3.937, 5.104, 10.461], [8.024, 5.821, 5.393]], "In": [[0.477, 8.955, 2.143], [0.963, 6.704, 4.542], [3.266, 9.853, 4.094], [7.846, 3.32, 7.023], [0.885, 3.702, 9.158], [4.244, 2.456, 8.886], [4.898, 4.884, 4.636], [7.721, 10.13, 2.227], [2.675, 8.302, 0.015], [8.142, 3.906, 2.652], [0.04, 6.525, 7.667], [4.757, 0.169, 0.997], [6.339, 8.103, 4.105], [10.289, 9.04, 9.62], [1.854, 1.225, 0.742], [10.537, 1.209, 3.762], [0.097, 3.793, 5.492]], "Mg": [[7.527, 8.154, 7.591], [8.335, 6.004, 9.696], [5.752, 5.554, 7.759], [3.092, 4.825, 7.083], [9.463, 1.449, 0.525], [2.655, 2.329, 3.46]], "O": [[6.521, 7.03, 8.858], [1.222, 9.853, 0.379], [3.592, 1.686, 1.848], [9.635, 0.179, 2.021], [6.328, 1.827, 9.267], [2.32, 2.977, 7.9], [6.171, 0.791, 2.39], [7.336, 4.402, 8.827], [1.765, 7.143, 1.604], [3.8, 9.176, 1.923], [6.273, 9.683, 10.503], [9.797, 7.835, 0.739], [9.977, 10.612, 5.471], [9.305, 5.103, 6.464], [1.345, 5.375, 6.442], [2.669, 9.573, 6.308], [6.165, 3.511, 3.42], [8.143, 5.762, 3.603], [4.265, 4.628, 8.7], [1.232, 7.486, 9.278], [6.636, 4.804, 6.099], [5.211, 3.779, 0.313], [8.051, 2.672, 0.925], [1.421, 10.405, 3.326], [4.06, 3.575, 5.974], [10.257, 5.262, 9.415], [3.444, 0.839, 9.977], [7.622, 7.571, 5.757], [0.967, 2.428, 2.254], [4.371, 6.835, 0.326], [9.963, 7.753, 3.401], [0.353, 1.973, 10.084], [7.048, 10.028, 7.518], [9.808, 2.657, 7.357], [9.196, 2.796, 4.206], [1.48, 2.221, 5.126], [4.354, 6.255, 6.485], [2.694, 7.739, 4.241], [0.492, 4.935, 3.673], [2.157, 4.578, 0.193], [5.184, 6.537, 3.459], [6.792, 1.716, 5.977], [0.81, 10.237, 8.248], [3.364, 4.209, 3.103], [7.67, 9.851, 4.32], [9.096, 7.642, 8.567], [8.921, 0.191, 9.662], [8.345, 5.451, 1.008], [0.024, 7.872, 6.044], [7.242, 8.142, 2.169], [4.096, 1.022, 7.345], [3.957, 1.211, 4.551], [3.965, 8.814, 9.091], [5.012, 9.237, 5.206]], "Zn": [[3.647, 7.915, 6.126], [5.884, 1.712, 4.159], [10.327, 1.128, 8.305], [8.174, 0.444, 5.813], [1.603, 4.409, 2.178], [5.497, 0.067, 6.418], [9.198, 8.714, 4.936], [0.788, 9.665, 6.366], [2.902, 10.261, 8.24], [0.547, 6.335, 0.202], [3.626, 7.16, 2.529], [4.773, 3.261, 2.09]]}}, "run_times": ["r²SCAN response to a field in our DFT code, 4 runs (96 to 100 atoms): 27 to 28 s each on one H100."]}